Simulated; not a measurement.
{"formula": "Mo4Mn3", "space_group": "P6/mmm", "property": "magnetic ordering temperature, exchange couplings and magnons", "method": {"name": "r²SCAN linear response, with a classical Monte Carlo", "program": "The DFT code and UppASD 6.0.2"}, "notes": ["The spins are turned slightly, with all the electrons free to relax, and the energy is mapped on E = −Σ J e·e over pairs of unit vectors, so a positive J favours parallel spins.", "The model leaves out anisotropy, which can hold a collinear order against a small gain.", "The Curie–Weiss temperature is much rougher than an ordering temperature, and can have the wrong sign where couplings compete.", "A coupling's neighbours are the number of such pairs that an atom of its first site has, on average.", "The remaining notes are on the crystal's structure and ground state.", "A non-collinear magnetic order, of which none was calculated, may be lower.", "r²SCAN can give a metal moments that are too large, or that the real one lacks, and can choose the wrong order."], "caution": "Some of these results are doubtful; see the notes after them.", "structure": {"cell": {"a": 4.88, "c": 4.861}, "sites": [["Mo", "2c", "1/3", "2/3", 0], ["Mo", "2e", 0, 0, 0.245], ["Mn", "3g", 0.5, 0, 0.5]], "relaxed_in": "r²SCAN", "starting_structure": "a calculated one from the Alexandria database"}, "values": {"neel_temperature_K": null, "mean_field_temperature_K": null, "curie_weiss_temperature_K": -1190, "model_keeps_the_order": false, "magnon_bandwidth_meV": null, "mean_spins_with_what_they_induce_μB": {"Mn": 2.28}, "chief_couplings": [{"pair": "Mn–Mn", "distance_Å": 2.44, "neighbours": 1.33, "spins": "opposed", "J_meV": -132.1}, {"pair": "Mn–Mn", "distance_Å": 2.44, "neighbours": 1.33, "spins": "parallel", "J_meV": 33.1}, {"pair": "Mn–Mn", "distance_Å": 2.44, "neighbours": 1.33, "spins": "opposed", "J_meV": -24.1}, {"pair": "Mn–Mn", "distance_Å": 4.23, "neighbours": 0.667, "spins": "parallel", "J_meV": -30.1}, {"pair": "Mn–Mn", "distance_Å": 4.23, "neighbours": 2, "spins": "parallel", "J_meV": -15.2}, {"pair": "Mn–Mn", "distance_Å": 4.23, "neighbours": 1.33, "spins": "opposed", "J_meV": -2.6}, {"pair": "Mn–Mn", "distance_Å": 4.86, "neighbours": 2, "spins": "opposed", "J_meV": -12.6}, {"pair": "Mn–Mn", "distance_Å": 4.88, "neighbours": 2, "spins": "67% opposed", "J_meV": -27.0}, {"pair": "Mn–Mn", "distance_Å": 4.88, "neighbours": 1.33, "spins": "parallel", "J_meV": -10.0}, {"pair": "Mn–Mn", "distance_Å": 4.88, "neighbours": 2.67, "spins": "opposed", "J_meV": 9.2}, {"pair": "Mn–Mn", "distance_Å": 5.44, "neighbours": 5.33, "spins": "half opposed", "J_meV": 2.7}, {"pair": "Mn–Mn", "distance_Å": 5.44, "neighbours": 2.67, "spins": "parallel", "J_meV": 1.3}, {"pair": "Mn–Mn", "distance_Å": 6.45, "neighbours": 16, "spins": "half opposed", "J_meV": {"from": -4.7, "to": 4.0}}, {"pair": "Mn–Mn", "distance_Å": 7.32, "neighbours": 2.67, "spins": "half opposed", "J_meV": -8.0}, {"pair": "Mn–Mn", "distance_Å": 7.32, "neighbours": 1.33, "spins": "opposed", "J_meV": -3.7}]}, "ground_state": {"method": "r²SCAN", "program": "dft", "energy_above_hull_meV_per_atom": 108, "magnetic_order": "antiferromagnetic"}, "notes_on_the_results": {"notes": ["In this calculation it is a metal.", "All of one atom's couplings add up to: Mn +195 meV. In such a sum each counts as positive where it favours this order. The model fades them out between 12 and 24 Å, and each sum is of the faded ones, though the chief couplings are given whole. Pairs that the crystal's symmetry relates have different couplings in this order, which no Heisenberg model on a rigid lattice would give. One cause may be that the order strains the cell, so that the pairs' lengths differ from those listed by up to 0.12 Å. The couplings are therefore averaged, and then add up to: Mn +78.3 meV. In the model, parallel spins lie 192 meV per spin above this order, with the structure held.", "Cooled in UppASD, the model ends in a spiral or canted state, 38 meV per spin below this order. That gain is 48.9% of the cooled state's energy. In that state the Mn–Mn pairs at 2.44 Å that are parallel in this order have a mean cosine of −0.50, and the Mn–Mn pairs at 4.88 Å that are opposed in this order have a mean cosine of +1.00. That is for the averaged couplings. With those that were calculated, a small turn lowers this order's energy markedly, so a canted state or another order may lie lower.", "In a classical Monte Carlo (UppASD) the cooled state orders at 347 K, against 593 K in mean field. Since that state isn't the collinear order that was calculated, neither of its temperatures is given as a value. Couplings from small turns may not hold so far from the calculated order, so they suggest only that turning some spins would lower it.", "The response is on a k-mesh of 500 points, with a smearing of 0.1 eV.", "A metal's distant couplings converge slowly. In our test on 142 metals of up to 16 atoms, by the force theorem, a k-mesh 1.5 times as fine, with the couplings faded out by 36 Å, changed the mean-field temperature by a median 1%. It changed those stiffnesses and magnon speeds that we would give as values by a median 3%, and one in ten by over 14%, and it reversed the order's stability against small turns in 9 of the metals.", "The remaining notes are on the crystal's structure and ground state.", "In its magnetic order, a distortion strains the crystal by up to 0.4% and shifts atoms by up to 0.08 Å, which is averaged out in the structure that is given."]}, "run_times": {"this_property": ["r²SCAN single point (14 atoms, 96 k-points, spin-polarised, light settings): 55 s on 4 vCPUs (Intel Xeon).", "r²SCAN single point with exchange couplings (14 atoms, 500 k-points, spin-polarised): 58 min on 16 vCPUs (Intel Xeon).", "UppASD, classical Heisenberg Monte Carlo temperature scan with the model's ground state (6 spins and 5,196 couplings per cell, supercells of some thousands of spins): 7.8 min on 4 vCPUs (Intel Xeon).", "Together these used 16 vCPU-hours."]}}